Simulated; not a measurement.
{"material": "amorphous SiO₂/largely crystalline HfO₂ with an oxide layer of Sr, at 10.9×10¹⁴ cations/cm²", "family": "thinner and thicker dipole layers between amorphous silica and largely crystalline hafnia", "design": {"dopant": "Sr", "codopant": null, "share": 50, "cations": 12}, "added_cations_1e14_per_cm2": {"Sr": 10.88}, "method": "Learned potentials made this structure. NEP89 quenched the two films, and PET-MAD relaxed them, and then, with every mass set to 25 u, melted the middle of the stack at 5000 K, held it at 3200 K for 4.5 ps, cooled it to 1400 K in 9 ps and then to 100 K, and relaxed it. r²SCAN at 500 eV (PAW, Γ point, dipole correction) then relaxed it for up to 12 steps, towards 0.12 eV/Å. Atoms tagged 0 stayed where the potentials put them, and those tagged 2 moved as one body. The undoped stacks' and crystalline oxides' values were calculated beforehand in the DFT code, with the same PAW files. A threshold shift is the vacuum step of a blank, which is the same stack with a layer of HfO₂, less this stack's. The blank's layer has as many cations as this one. What HSE06 adds to the blank is taken from a blank with eight. No cell was tested for whether bonds still join the silica to the hafnia.", "check_against_measurements": "At this dose the method failed its check. With La, Al and Y, mean shifts from the blank were 0.37 V off, where predicting no shift gives 0.29, though the three came out in the measured order. From the stack with no layer, which wasn't the check's zero, they were 0.20 V off. The measured values were interpolated or scaled from other doses, and the other elements and quantities are unchecked at this one. Measured with Sr alone, in other stacks: the most negative of five caps of unknown dose (Kirsch et al., Applied Physics Letters, 2008), whose shifts were 0.25 to 0.6 V in size (Sivasubramani et al., VLSI Symposium 2007).", "limits": "There is no silicon channel, gate metal or fixed charge, and the layer was put at the interface by hand. The potentials have no explicit long-range electrostatics. PET-MAD's energies favour large dipoles more than r²SCAN's do, so it probably exaggerates differences between layers. The slab's free faces can set its gap. The melt's height is fixed by an assumed volume for each oxide, which the added thickness mostly repeats.", "note": "This is one small glass. Its step scatters from glass to glass by 0.6 to 1.2 V, depending on the layer, so only the mean of many is a prediction. A state's shares are as the DFT code divides it among the atoms, and another division would give other shares.", "zero_of_the_shifts": "The blank only adds HfO₂ to HfO₂, which should shift nothing, yet its vacuum step lies 0.41 ± 0.05 V from that of the stack with no layer, for an unknown cause. So the zero of these shifts is unsure by about that much, and those from the blank were mostly more negative than the measured ones.", "threshold_shift_of_all_cells_V": {"mean": -1.608, "standard_error": 0.092, "cells": 128, "mean_from_the_stack_with_no_layer": -1.198}, "r2SCAN": {"vacuum_step_hafnia_less_silica_eV": -0.522, "slab_gap_eV": 4.187, "highest_filled_state_shares": {"O": 0.9, "Si": 0.0, "Hf": 0.0, "Sr": 0.09}, "lowest_empty_state_shares": {"O": 0.62, "Si": 0.1, "Hf": 0.06, "Sr": 0.21}, "threshold_shift_V": -1.334, "largest_force_left_eV_per_angstrom": 0.111, "dopants": {"Sr": {"effective_coordination_number": 5.38, "oxygen_bond_angstrom": 2.516, "share_of_its_oxygens_on_Si": 0.56, "share_of_its_oxygens_on_Hf": 0.38}}, "Si_O_Si_bridges": 44, "oxygens_on_one_Si": 9, "O_O_bonds": 0}, "structure_from_the_learned_potentials": {"cell_angstrom": [10.5, 10.5, 30.0], "elements": "O O Si O O Si O Si Si O O O Si O O O O O O O O O O Si O O O O O Si Si O Si Si O O O O Si O O O O Si Si O Si Si Si O O Si Si O Si O O O Si O O O Si O Si O O Si O O O Si O O Hf O O O Hf O Hf O O O O O O Hf O O Hf O O O O O Hf O Hf O Hf O Hf O Hf Hf O Hf Hf Hf O Hf O O Hf O O Hf O Hf O Hf O O O O O O O O Hf Hf O Hf O O O O Hf O Hf O O O Sr O Sr O Sr Sr O O O Sr O O Sr O Sr O Sr Sr O O Sr O Sr Sr", "tags": "101110010000011110111100011001100101111000100010100000101101001000011010121221211211122112111121122211222212222121212122112212211112111222211212111111111111111111111111", "positions_angstrom": [[6.667, 9.65, 10.789], [4.267, 9.809, 8.696], [3.396, 1.174, 11.772], [10.322, 2.781, 13.24], [2.12, 1.989, 12.336], [1.011, 0.326, 6.648], [6.202, 9.382, 6.775], [7.655, 10.313, 11.914], [4.406, 6.244, 7.117], [1.91, 1.123, 5.547], [3.037, 5.492, 7.508], [6.726, 3.792, 5.088], [10.164, 8.204, 6.536], [1.156, 6.509, 9.887], [0.3, 0.18, 13.254], [3.372, 10.265, 12.609], [8.818, 3.685, 11.247], [7.624, 4.59, 7.506], [2.007, 9.147, 10.301], [7.111, 7.173, 11.579], [4.806, 1.9, 12.014], [3.206, 0.967, 10.149], [8.337, 10.475, 7.766], [10.288, 6.881, 9.077], [7.386, 8.302, 8.814], [1.997, 4.086, 9.334], [8.862, 9.281, 11.438], [5.408, 3.419, 7.369], [9.9, 5.67, 8.071], [3.97, 8.998, 13.414], [6.254, 7.266, 12.975], [10.489, 1.35, 7.354], [3.357, 1.663, 6.074], [1.757, 5.154, 10.56], [8.288, 2.269, 6.434], [0.634, 4.695, 11.631], [2.988, 5.513, 11.571], [4.137, 9.409, 14.959], [7.829, 8.227, 10.465], [9.252, 4.658, 5.584], [2.946, 2.609, 7.355], [0.332, 9.541, 5.923], [5.118, 6.034, 12.894], [2.288, 4.052, 7.683], [7.985, 3.82, 6.116], [8.599, 2.178, 9.07], [8.962, 2.196, 10.628], [4.647, 9.438, 7.155], [2.71, 10.096, 9.301], [0.233, 6.815, 5.901], [1.908, 10.267, 7.873], [6.268, 4.406, 8.359], [8.918, 1.454, 7.672], [4.84, 5.424, 5.751], [9.865, 4.163, 12.434], [10.433, 8.205, 8.15], [3.004, 7.682, 13.162], [6.289, 3.708, 9.778], [7.622, 9.087, 7.429], [9.185, 7.189, 10.21], [4.16, 0.255, 6.302], [5.475, 5.844, 8.326], [0.576, 1.52, 12.483], [4.175, 7.852, 6.908], [10.364, 5.351, 6.539], [8.543, 8.26, 6.376], [1.026, 4.237, 6.682], [3.459, 6.055, 13.078], [6.953, 7.171, 14.408], [4.233, 2.712, 5.158], [7.765, 1.385, 11.365], [5.255, 3.833, 5.773], [10.426, 6.26, 19.082], [6.573, 0.778, 24.852], [6.85, 2.578, 20.83], [6.576, 4.278, 24.862], [1.322, 0.776, 24.853], [8.178, 1.548, 19.852], [2.617, 9.518, 24.484], [5.908, 0.7, 16.841], [6.824, 5.973, 20.582], [9.343, 2.526, 23.093], [5.708, 0.75, 21.233], [0.091, 0.804, 21.347], [8.004, 4.308, 20.461], [9.014, 7.778, 24.905], [6.621, 6.024, 22.9], [4.238, 4.104, 19.495], [5.477, 4.287, 21.233], [6.618, 9.528, 22.895], [1.097, 6.189, 20.687], [1.798, 0.556, 19.617], [2.329, 8.041, 20.385], [5.263, 7.665, 21.186], [6.622, 2.534, 22.898], [10.48, 7.812, 21.304], [9.228, 4.517, 18.555], [1.37, 6.022, 22.9], [2.62, 2.522, 24.486], [6.574, 7.779, 24.854], [6.296, 9.397, 20.577], [7.732, 7.807, 20.563], [7.869, 9.524, 24.479], [4.09, 9.52, 23.093], [10.456, 0.776, 23.379], [7.87, 2.524, 24.483], [7.412, 9.699, 18.877], [7.87, 6.025, 24.486], [2.618, 6.02, 24.488], [10.455, 7.775, 23.38], [3.763, 7.772, 24.911], [0.218, 0.79, 18.181], [3.768, 4.27, 24.912], [0.173, 2.743, 18.923], [5.204, 7.772, 23.383], [8.457, 8.282, 16.879], [4.092, 6.022, 23.1], [7.379, 1.38, 18.018], [1.321, 7.772, 24.856], [10.459, 4.275, 23.383], [3.435, 7.341, 17.441], [0.996, 9.526, 20.753], [9.014, 0.772, 24.904], [9.341, 9.526, 23.087], [5.751, 2.556, 19.13], [3.762, 0.767, 24.906], [1.372, 2.532, 22.899], [10.348, 9.41, 19.012], [0.396, 4.315, 21.199], [2.781, 5.569, 19.73], [3.93, 7.419, 19.351], [5.209, 4.274, 23.387], [3.031, 2.768, 20.285], [1.16, 2.457, 20.722], [6.613, 3.248, 14.629], [4.094, 2.524, 23.099], [1.368, 9.523, 22.897], [9.018, 4.273, 24.906], [5.204, 0.772, 23.381], [7.907, 6.108, 18.573], [8.801, 8.024, 18.78], [1.325, 4.275, 24.861], [4.819, 9.242, 19.125], [9.342, 6.025, 23.096], [5.719, 1.283, 9.654], [0.264, 8.067, 14.671], [9.156, 6.546, 15.309], [10.093, 4.732, 16.754], [5.951, 8.756, 16.757], [5.531, 1.155, 14.424], [7.455, 10.461, 13.487], [5.403, 8.635, 12.825], [7.831, 3.356, 17.537], [2.104, 5.206, 16.753], [5.368, 5.9, 19.138], [3.866, 3.793, 17.565], [9.279, 9.864, 15.013], [3.004, 5.345, 14.417], [2.055, 8.78, 16.003], [10.402, 1.564, 10.962], [3.828, 1.038, 18.375], [0.666, 8.456, 12.123], [1.536, 0.482, 16.86], [9.076, 4.99, 13.501], [5.871, 4.555, 16.438], [9.082, 0.975, 16.939], [6.405, 3.966, 12.236], [8.939, 3.058, 15.329]]}, "structure_after_r2SCAN": {"cell_angstrom": [10.5, 10.5, 30.0], "elements": "O O Si O O Si O Si Si O O O Si O O O O O O O O O O Si O O O O O Si Si O Si Si O O O O Si O O O O Si Si O Si Si Si O O Si Si O Si O O O Si O O O Si O Si O O Si O O O Si O O Hf O O O Hf O Hf O O O O O O Hf O O Hf O O O O O Hf O Hf O Hf O Hf O Hf Hf O Hf Hf Hf O Hf O O Hf O O Hf O Hf O Hf O O O O O O O O Hf Hf O Hf O O O O Hf O Hf O O O Sr O Sr O Sr Sr O O O Sr O O Sr O Sr O Sr Sr O O Sr O Sr Sr", "tags": "101110010000011110111100011001100101111000100010100000101101001000011010121221211211122112111121122211222212222121212122112212211112111222211212111111111111111111111111", "positions_angstrom": [[6.668, 9.792, 10.626], [4.267, 9.809, 8.696], [3.31, 1.253, 11.657], [10.277, 2.803, 13.168], [2.053, 2.047, 12.284], [1.011, 0.326, 6.648], [6.202, 9.382, 6.775], [7.524, 10.423, 11.859], [4.406, 6.244, 7.117], [1.91, 1.123, 5.547], [3.037, 5.492, 7.508], [6.726, 3.792, 5.088], [10.164, 8.204, 6.536], [1.156, 6.5, 9.851], [0.27, 0.168, 13.274], [3.266, 10.348, 12.487], [8.951, 3.74, 11.07], [7.624, 4.59, 7.506], [2.031, 9.101, 10.279], [7.024, 7.2, 11.397], [4.724, 1.967, 11.855], [3.101, 1.011, 10.049], [8.337, 10.475, 7.766], [10.288, 6.881, 9.077], [7.386, 8.302, 8.814], [1.952, 4.059, 9.317], [8.732, 9.314, 11.552], [5.408, 3.419, 7.369], [9.9, 5.67, 8.071], [3.875, 9.024, 13.171], [6.168, 7.398, 12.771], [10.489, 1.35, 7.354], [3.357, 1.663, 6.074], [1.763, 5.155, 10.524], [8.288, 2.269, 6.434], [0.69, 4.808, 11.696], [3.084, 5.508, 11.386], [4.061, 9.362, 14.722], [7.814, 8.298, 10.435], [9.252, 4.658, 5.584], [2.946, 2.609, 7.355], [0.332, 9.541, 5.923], [5.099, 6.123, 12.836], [2.288, 4.052, 7.683], [7.985, 3.82, 6.116], [8.599, 2.178, 9.07], [8.989, 2.203, 10.608], [4.647, 9.438, 7.155], [2.703, 10.077, 9.286], [0.233, 6.815, 5.901], [1.908, 10.267, 7.873], [6.268, 4.406, 8.359], [8.918, 1.454, 7.672], [4.84, 5.424, 5.751], [9.866, 4.193, 12.355], [10.433, 8.205, 8.15], [2.91, 7.692, 12.973], [6.302, 3.725, 9.775], [7.622, 9.087, 7.429], [9.233, 7.297, 10.227], [4.16, 0.255, 6.302], [5.475, 5.844, 8.326], [0.535, 1.502, 12.482], [4.175, 7.852, 6.908], [10.364, 5.351, 6.539], [8.543, 8.26, 6.376], [1.026, 4.237, 6.682], [3.434, 6.081, 12.903], [6.933, 7.516, 14.157], [4.233, 2.712, 5.158], [7.755, 1.498, 11.382], [5.255, 3.833, 5.773], [10.007, 6.278, 18.718], [6.03, 0.736, 24.433], [6.348, 2.549, 20.444], [6.033, 4.235, 24.443], [0.779, 0.734, 24.433], [7.714, 1.454, 19.653], [2.074, 9.476, 24.064], [5.609, 0.666, 16.593], [6.344, 5.906, 20.197], [8.8, 2.484, 22.674], [5.143, 0.699, 20.783], [-0.38, 0.737, 20.933], [7.53, 4.249, 20.178], [8.472, 7.736, 24.485], [6.078, 5.982, 22.481], [3.728, 4.065, 19.123], [4.956, 4.27, 20.838], [6.075, 9.486, 22.476], [0.674, 6.17, 20.32], [1.436, 0.494, 19.289], [1.904, 7.973, 20.06], [4.777, 7.616, 20.784], [6.079, 2.492, 22.479], [9.98, 7.786, 20.867], [8.932, 4.39, 18.351], [0.827, 5.98, 22.481], [2.077, 2.48, 24.067], [6.031, 7.737, 24.434], [5.842, 9.35, 20.2], [7.255, 7.722, 20.212], [7.326, 9.482, 24.059], [3.547, 9.478, 22.674], [9.913, 0.734, 22.959], [7.327, 2.482, 24.063], [7.04, 9.664, 18.572], [7.327, 5.983, 24.066], [2.076, 5.978, 24.068], [9.912, 7.733, 22.96], [3.22, 7.73, 24.491], [-0.033, 0.675, 17.769], [3.225, 4.228, 24.493], [-0.241, 2.593, 18.538], [4.661, 7.73, 22.963], [8.177, 8.181, 16.666], [3.549, 5.98, 22.68], [7.119, 1.201, 17.761], [0.778, 7.73, 24.436], [9.916, 4.233, 22.964], [2.947, 7.297, 17.078], [0.581, 9.478, 20.365], [8.471, 0.73, 24.484], [8.798, 9.484, 22.668], [5.354, 2.611, 18.701], [3.219, 0.725, 24.486], [0.829, 2.49, 22.48], [10.005, 9.341, 18.606], [-0.122, 4.272, 20.685], [2.319, 5.532, 19.341], [3.482, 7.369, 18.958], [4.666, 4.232, 22.967], [2.576, 2.716, 19.932], [0.705, 2.377, 20.336], [6.436, 3.314, 14.505], [3.552, 2.482, 22.68], [0.825, 9.481, 22.477], [8.475, 4.231, 24.487], [4.661, 0.73, 22.961], [7.508, 5.963, 18.253], [8.492, 7.874, 18.552], [0.782, 4.232, 24.442], [4.426, 9.159, 18.703], [8.799, 5.983, 22.677], [5.646, 1.38, 9.596], [0.034, 7.867, 14.414], [8.883, 6.422, 15.184], [9.807, 4.612, 16.555], [5.723, 8.7, 16.465], [5.223, 1.286, 14.297], [7.156, 10.582, 13.393], [5.247, 8.683, 12.452], [7.633, 3.189, 17.342], [1.784, 5.177, 16.299], [4.913, 5.85, 18.71], [3.413, 3.704, 17.211], [8.927, 9.608, 14.731], [2.909, 5.3, 14.155], [1.839, 8.802, 15.57], [10.379, 1.475, 10.95], [3.516, 0.974, 18.075], [0.536, 8.389, 12.01], [1.343, 0.461, 16.502], [8.893, 4.94, 13.327], [5.668, 4.385, 16.518], [8.772, 0.792, 16.615], [6.465, 4.077, 12.206], [8.71, 2.917, 15.154]]}, "run_times": ["melt and quench of 2 cells with the learned potential PET-MAD, 64 runs (168 atoms): 3,206 to 5,577 s each on 4 vCPUs (AMD EPYC, Intel Xeon).", "r²SCAN relaxation, 128 runs (168 atoms): 98 to 1,326 s each on 16 vCPUs (AMD EPYC, Intel Xeon).", "HSE06 single point, 4 runs (168 atoms): 426 to 1,154 s each on 16 vCPUs (AMD EPYC, Intel Xeon)."]}